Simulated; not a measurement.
{"fragment": "O3", "formula": "O3", "covered_by": "Cl*, 6 in the cell, or 5.9 a nm²", "face": "Ru(0001)", "about": "Part of a network of reactions for the thermal atomic layer deposition of Ru on itself. The slab was cut from the crystal at rev-vdW-DF2's lattice (a = 2.711, c = 4.276 Å), and is 6.4 Å thick, with its lowest 50% of atoms held. In rev-vdW-DF2's tests of this slab with Cl, CO and an adatom, a finer k-mesh than the energies' moved an energy of adsorption by up to 0.01 eV (0.5%), a wider cell (where the site was the same) by 0.01 eV (0.6%), and more held layers by 0.07 eV (3.3%), where the percentages are of those energies' mean size.", "method": "Plane-wave PAW DFT in our DFT code. rev-vdW-DF2 made the structures and vibrations, from starts that learned potentials proposed, and r²SCAN+rVV10, optB88-vdW and RPBE are single points on those structures. optB88-vdW is close kin to rev-vdW-DF2, so their agreement shows little. RPBE has no dispersion, so it binds large fragments too weakly, to the slab and to each other. A star marks what is adsorbed. Energies are electronic, with no zero-point energy unless they say so. PET-MAD ran with D3 dispersion. The slab is Ru64, with its lowest 32 atoms held, in a cell of 1.02 nm² by 22.5 Å, with a dipole correction. Its k-mesh is 2×2 shifted for structures and 3×3 shifted for energies, which are extrapolated from a Gaussian smearing of 0.2 eV. Each energy had a search for lower electronic states. rev-vdW-DF2's also tested for a magnet, and the other methods have spin only where it found one. In a bond or a structure the slab's atoms are marked (s) and the layer's (l), and z is from the slab's highest atom under the layer alone. Atoms count as bonded within 1.22 times the sum of their covalent radii plus 0.1 Å, and hollows of different stacking aren't told apart. Wavenumbers are with the slab held still, so by the reduced mass the stretch of a bond to one of its atoms is too low, by up to about half where that atom is much the lighter. The layer is held still too, so the stretch of a heavy atom's bond to one of its light atoms can be several times too low. The layer's copies are spectators, and whatever the equation names is added to them. Every structure has that same count, which stay whole on the slab but are arranged anew, and its energy is taken against the layer alone, as its own search arranged it, which needn't be the lowest way. What is added can squeeze the spectators into the rest of a small cell, which can cost more than on a wide face at this coverage. Only a metal atom that is added, bare or in a complex, may bond to spectators, and not if one of its ligands is their like. Any other bond to one counts as another species, and so as another step. Whether such a layer would form, or last at a process's temperature, isn't tested here.", "the_layer_alone_in_rev-vdW-DF2": {"copies_by_their_bonds": {"Cl to 3 Ru": 4, "Cl to 2 Ru": 2}}, "known_errors": ["Against 9 binding energies of H, O and small molecules on Ru, Rh and Ir, derived from measurements, the mean absolute error was 0.33 eV (29% of the mean size) in rev-vdW-DF2, 0.49 (43%) in r²SCAN+rVV10, 0.33 (29%) in optB88-vdW and 0.29 (25%) in RPBE. In rev-vdW-DF2, all of them were too strong. RPBE's error is mostly that of NH₃ and two alkanes, which it binds too weakly or not at all. In rev-vdW-DF2, 7 differences between them of over 0.2 eV (0.61 on average) were 25% off, and 100% had the right sign. So rev-vdW-DF2 missed our pass mark (0.2 eV and 25%, with differences under 50% off and 85% right in sign). Trends between faces are barely tested. No measured case had a halogen, a precursor or a large ligand, or was on Mo or a compound.", "That check is of clean faces. Among spectators only two values were checked, water's binding among O on Ru and CO's barrier to burning among O on Rh (with 0.44 of a layer, against the measured 0.5), and the mean absolute error was 0.18 eV (20% of the mean size) in rev-vdW-DF2, 0.33 (37%) in r²SCAN+rVV10, 0.18 (21%) in optB88-vdW and 0.27 (30%) in RPBE. These are too few for a pass.", "A lower arrangement may exist. A fragment that is no step's reactant has seldom had such a start.", "Of 161 random states and tops on covered faces, a search twice as long from another seed found one lower by over 0.1 eV for 29 (18%), by 1.12 eV at most, and only a higher one for 25. It found one for 1 of the 2 that had none.", "In 14 random cases with no spin in the narrower cells, VASP's r²SCAN+rVV10 gave the saddles' heights over their two ends within 0.008 eV of this program's on average (1.0% of their mean size), and 0.04 eV at worst."], "search": "The learned potential PET-MAD relaxed 56 starts, and then 32 changes to the lowest. The starts brought the free molecule down onto the layer or into a hole in it, so a lower form may lie behind a barrier. Some were set aside, as it broke up (34 starts). Another learned potential relaxed the lowest again. DFT relaxed 5 of the proposed structures.", "reaction": "O3(g) → O3*", "its_energy_eV": {"covered": {"rev-vdW-DF2": -2.84, "r²SCAN+rVV10": -3.09, "optB88-vdW": -2.98, "RPBE": -1.86, "range": "1.23 eV, 46% of their mean size (0.25 eV without RPBE)", "signs": "agree"}}, "entrance": "PET-MAD pressed the molecule through the layer onto the slab and lifted it off in several ways, and DFT relaxed only the highest point of the lowest one or two, with the height of its centre held and springs that keep its bonds from stretching far, which can raise it. A point whose layer then moved by over 0.8 Å is passed over, so the easiest way in may be lower. It lay 2.7 Å from the slab, and at -0.58 eV against the free molecule in rev-vdW-DF2. So no clear barrier over the gas was seen, but the potential may hide one further in. The layer moved by up to 0.5 Å in that relaxation, so a point further in may lie higher.", "in_rev-vdW-DF2": {"bonded": "O to 1 Ru (×2)", "bonds_to_the_slab_Å": {"O1–Ru(s)": [1.96], "O3–Ru(s)": [1.96]}, "own_bonds_Å": {"O1–O2": 1.4, "O2–O3": 1.41}, "bader_charge_e": -0.78, "bader_charges_e": {"O1": -0.41, "O2": 0.04, "O3": -0.41}, "work_function_eV": {"the_layer_alone": 5.26, "with_it": 5.62}, "wavenumbers_cm-1": "82 104 127 150 372 441 467 567 813", "to_the_nearest_spectators_Å": ["O1–Cl(l) 3.20", "O3–Cl(l) 3.24", "O1–Cl(l) 3.52"], "structure_Å": "O1 0.00 0.00 1.98; O2 -1.17 -0.18 2.73; O3 -2.37 -0.22 1.99; Ru(s) 0.15 -0.14 0.03; Ru(s) -2.51 -0.16 0.04; Cl(l) 2.82 -1.50 1.97; Cl(l) -5.21 1.34 1.92; Cl(l) -0.17 -3.52 1.99"}, "notes": ["On the clean face it relaxed to O2* + O*."], "doubts": ["Some of these results are doubtful; see the notes after them."], "notes_on_the_results": {"doubts": ["In rev-vdW-DF2 4 of 5 starts of O3* didn't stay as they were. The lowest of those became O2* + O*, 2.03 eV below the given state, which may be short-lived.", "On PET-MAD 34 of 56 starts of O3* broke up, so it may split where it reaches the slab, as most of those starts put it in a ready hole in the layer. Its state is only the lowest that stayed whole."]}, "run_times": ["a search for a fragment's layers with the learned potential PET-MAD (77 atoms): 969 s on 16 vCPUs (AMD EPYC).", "anneals by molecular dynamics, and relaxations with a learned potential, and not DFT (70 atoms): 92 s on one shared H100.", "relaxations with a learned potential, and not DFT, 2 runs (70 to 73 atoms): 1 to 3 s each on one shared H100.", "rev-vdW-DF2 relaxation of a slab in our DFT code, 9 runs (70 to 73 atoms): 33 to 454 s each on 16 vCPUs (AMD EPYC, Intel Xeon).", "rev-vdW-DF2 single point on a slab in our DFT code, with a search for lower electronic states, 6 runs (70 to 73 atoms): 27 to 747 s each on 16 vCPUs (AMD EPYC, Intel Xeon).", "a search for a fragment's poses with the learned potential PET-MAD (67 atoms): 125 s on 16 vCPUs (AMD EPYC).", "a search for a fragment's poses among spectators with the learned potential PET-MAD (73 atoms): 687 s on 16 vCPUs (AMD EPYC).", "r²SCAN+rVV10 single point on a slab in our DFT code, with a search for lower electronic states, 4 runs (70 to 73 atoms): 141 to 3,583 s each on 16 vCPUs (AMD EPYC, Intel Xeon).", "optB88-vdW single point on a slab in our DFT code, with a search for lower electronic states, 4 runs (70 to 73 atoms): 41 to 492 s each on 16 vCPUs (AMD EPYC, Intel Xeon).", "RPBE single point on a slab in our DFT code, with a search for lower electronic states, 4 runs (70 to 73 atoms): 26 to 259 s each on 16 vCPUs (AMD EPYC, Intel Xeon).", "rev-vdW-DF2 force constants of an adsorbate by finite differences in our DFT code (73 atoms): 259 s on 16 vCPUs (AMD EPYC).", "rev-vdW-DF2 relaxation with a molecule's height held in our DFT code, with the learned potential PET-MAD choosing the steps, 2 runs (73 atoms): 113 to 134 s each on 16 vCPUs (AMD EPYC)."]}